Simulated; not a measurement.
{"formula": "BaCuO2", "space_group": "Cmcm", "property": "effective masses", "method": {"name": "r²SCAN without spin–orbit coupling or phonons, as the bare bands' conductivity masses, averaged over each edge's carriers at 300 K", "program": "The DFT code and BoltzTraP2 26.3.1"}, "notes": ["A carrier's mass is the harmonic mean over directions.", "The distance to the next band is the least at one k-point, among the states within 0.1 eV of the edge.", "The masses are averaged over magnetic domains.", "The moments are held in their order, which a real crystal may have lost at 300 K. Another order, even of nearly the same energy, can halve or double a heavy mass.", "Values are capped at 50 mₑ. A heavier mass is only rough, and the interpolation's noise can make it far too light.", "The remaining notes are on the crystal's structure and ground state.", "r²SCAN can choose the wrong magnetic order, or give one to a crystal that really has none."], "caution": "Some of these results are doubtful; see the notes after them.", "structure": {"cell": {"a": 5.884, "b": 9.267, "c": 4.752}, "sites": [["Ba", "4c", 0, 0.3487, 0.25], ["Cu", "4a", 0, 0, 0], ["O", "8g", 0.2247, 0.0891, 0.25]], "relaxed_in": "r²SCAN", "starting_structure": "a calculated one from the Alexandria database"}, "values": {"electron_mass_mₑ": 5.8, "electron_masses_by_direction_mₑ": {"along c": 4.0, "along b": 6.4, "along a": 8.8}, "electron_density_of_states_mass_mₑ": 6.4, "effective_density_of_conduction_states_at_300_K_per_cm3": 4.1e+20, "distance_to_the_next_conduction_band_of_its_spin_eV": 0.33, "hole_mass_mₑ": 12, "hole_masses_by_direction_mₑ": {"along c": 6.2, "along a": 12, "along b": "over 50"}, "hole_density_of_states_mass_mₑ": 19, "effective_density_of_valence_states_at_300_K_per_cm3": 2.1e+21, "distance_to_the_next_valence_band_of_its_spin_eV": 0.11}, "ground_state": {"method": "r²SCAN", "program": "dft", "energy_above_hull_meV_per_atom": 21, "magnetic_order": "antiferromagnetic"}, "notes_on_the_results": {"notes": ["Holes: 6.22 mₑ along c, 12.3 along a and 510 along b, with a harmonic mean of 12.3. Their density-of-states mass, with all bands and valleys, is 19.3 mₑ. At the edge's own wavevector, the next band of its spin lies 0.16 eV lower. Among the states within 0.1 eV of the edge, that vertical distance falls to about 0.11 eV.", "The gap of these bands, 1.18 eV, is well under HSE06's, 3.09, but HSE06 can overstate the gaps of such compounds, so either may be the nearer.", "The magnetic cell is twice as large as the crystal's primitive cell. That folds the bands, so the next band can be the same one, brought from another wavevector.", "The remaining notes are on the crystal's structure and ground state.", "The crystal lies 21 meV per atom above another structure of this formula, one from the Materials Project in space group Cmcm too but with its atoms arranged differently.", "Without a U, the gap in r²SCAN of a compound with moments on an open d shell can be several times too narrow."], "on_the_method": {"known_error": "We have no test on magnets or on bands as narrow as its electrons' and holes', whose masses depend strongly on the functional, and whose real carriers often hop as small polarons."}}, "run_times": {"this_property": ["r²SCAN single point with band energies, 6 runs (16 atoms, 168 k-points, spin-polarised): from 42 s (bands at 2 k-points) to 2.0 min (bands at 320 k-points) on 16 vCPUs (AMD EPYC), summing to 8.3 min.", "BoltzTraP2, band interpolation and Boltzmann transport (16 atoms, 8 bands, 396 irreducible k-points): 6 s on 4 vCPUs (Intel Xeon).", "Together these used 2.2 vCPU-hours."]}}